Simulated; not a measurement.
{"formula": "Sr2PbSnO6", "space_group": "P2_1/c", "property": "refractive index and optical absorption", "method": {"name": "r²SCAN by independent particles, moved to HSE06's gap, without excitons, local fields, phonons or spin–orbit coupling", "program": "dft", "known_error": "In our tests on 54 crystals with direct gaps over 1.2 eV, it missed the refractive index measured below the gap by 3% on average, while Abbe numbers were about a quarter too high, and absorption near the edge was often only half the measured."}, "notes": ["If p, d or f levels of Pb form a band edge, spin–orbit coupling mixes them, which can brighten a weak or forbidden transition, though not one that parity forbids.", "The onsets share the error of HSE06's gap. In our tests on 31 oxides and halides of Zn, Cd, Ga, In, Ge, Sn or Sb, HSE06's gap was nearly always narrower than the measured one, by 0.55 eV on average.", "The remaining notes are on the crystal's structure and ground state.", "The gap of an oxide of Zn, Cd, In or tetravalent Sn in r²SCAN is often half the real one."], "values": {"refractive_index_at_long_wavelengths": 2.12, "electronic_permittivity": 4.51, "refractive_index_at_589_nm": 2.26, "birefringence_at_long_wavelengths": 0.011, "birefringence_at_589_nm": 0.009, "abbe_number": null, "onset_of_direct_absorption_at_1_per_μm_eV": 2.65, "onset_above_band_gap_eV": 0.34, "onset_of_direct_absorption_at_10_per_μm_eV": 2.96, "direct_absorption_at_589_nm_per_μm": 0, "efficiency_of_an_ideal_solar_cell_0.5_μm_thick_by_direct_absorption_percent": 8.6}, "structure": {"cell": {"a": 5.8, "b": 5.871, "c": 10.058, "beta": 125.13}, "sites": [["Sr", "4e", 0.2596, 0.0406, 0.7502], ["Pb", "2a", 0, 0, 0], ["Sn", "2d", 0.5, 0, 0.5], ["O", "4e", 0.173, 0.0255, 0.2566], ["O", "4e", 0.2576, 0.7031, 0.0433], ["O", "4e", 0.3443, 0.2155, 0.0451]], "relaxed_in": "r²SCAN", "starting_structure": "a calculated one from the Alexandria database"}, "ground_state": {"method": "r²SCAN", "program": "dft", "energy_above_hull_meV_per_atom": 8, "magnetic_order": "none"}, "notes_on_the_results": {"notes": ["Every transition is moved up by 0.64 eV, which makes the least direct gap 2.30 eV, as in HSE06. That is also its band gap.", "The transition across r²SCAN's least direct gap, at Γ, is forbidden or nearly so: its Kane energy 2|p|²/m is under 0.01 eV. The first transition at that point whose mean Kane energy is 1 eV or more lies 0.34 eV higher.", "Direct absorption that is under 1 per μm, but can still matter in a thick piece, begins at the least direct gap of 2.30 eV.", "The polarisations' onsets lie close together: their spread, from where one reaches 1 per μm to where all do, is 0.08 eV.", "Up to 9 eV, the mean ε₂, smoothed by 0.1 eV, has peaks of 3.1 at 4.4 eV and 4.1 at 7.4 eV.", "The mean index rises by 0.1989 from 656 to 486 nm, for an Abbe number of 6.4, which doesn't count, since the crystal absorbs at or near those wavelengths.", "Sunlight (AM1.5G) offers 8.9 mA/cm² above the band gap of 2.30 eV, of which a film 500 nm thick on a mirror, with no reflection at its front, absorbs 4.7. With only the radiative loss of a perfect absorber with that gap, a film's efficiency would be 8.6%."]}, "run_times": {"this_property": ["HSE06 single point with band energies (20 atoms, 36 k-points, bands at 6 k-points): 33 s on 16 vCPUs (Intel Xeon).", "r²SCAN single point with independent-particle optics (20 atoms, 75 k-points, 165 bands, k·p interpolation between the k-points): 2.0 min on 4 vCPUs (Intel Xeon).", "r²SCAN single point with independent-particle optics (20 atoms, 75 k-points, 1 k-point for the optics, 49 empty bands): 43 s on 4 vCPUs (Intel Xeon).", "Together these used 20 vCPU-minutes."]}}